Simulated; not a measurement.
{"formula": "MgHg2Cl6", "space_group": "P-1", "property": "relaxed structure and formation energy", "method": {"name": "r²SCAN+rVV10", "program": "dft", "known_error": "On layered crystals in our tests, it missed measured formation enthalpies by 0.08 eV per atom and volumes by 1.9% on average. Its competing phases and elements may have used any of our builds. Put on one zero, their energies agreed within 0.13 meV per atom in nine of ten, but about one magnetic run in fifty ended in another state."}, "notes": ["The values with spin–orbit coupling rest on a further run, with no atom moved. All the others leave it out.", "The hull is built from a list of measured and predicted phases of these elements, in the same method. Most of those were relaxed by a learned potential and then loosely by DFT, which in a few left the potential's cell as it was.", "A label such as Cl1 counts that element's sites, in the structure's order.", "The formation energy is relative to hcp Mg, solid Hg and Cl₂ molecules.", "Our list of phases has no other structure of this formula, so none was compared.", "The gap of a halide in r²SCAN+rVV10 is typically 25 to 35% too narrow, by our tests."], "structure": {"cell": {"a": 3.794, "b": 6.454, "c": 9.373, "alpha": 78.9, "beta": 84, "gamma": 86.33}, "sites": [["Mg", "1a", 0, 0, 0], ["Hg", "2i", 0.3537, 0.4263, 0.3198], ["Cl", "2i", 0.0399, 0.3744, 0.8488], ["Cl", "2i", 0.2539, 0.7555, 0.5075], ["Cl", "2i", 0.4467, 0.1001, 0.1491]], "relaxed_in": "r²SCAN+rVV10", "before_relaxation": {"source": "a calculated one from the Alexandria database", "space_group": "P-1", "cell": {"a": 3.868, "b": 6.774, "c": 9.831, "alpha": 79.75, "beta": 85.86, "gamma": 84.34}, "sites": [["Mg", "1a", 0, 0, 0], ["Hg", "2i", 0.3693, 0.4334, 0.3075], ["Cl", "2i", 0.0239, 0.3647, 0.8506], ["Cl", "2i", 0.231, 0.7407, 0.5297], ["Cl", "2i", 0.4522, 0.103, 0.139]]}}, "values": {"formation_energy_eV_per_atom": -1.272, "energy_above_hull_meV_per_atom": 35, "cohesive_energy_eV_per_atom": 2.51, "band_gap_eV": 2.96, "gap_is_direct": true, "least_direct_gap_eV": 2.96, "density_g_per_cm3": 4.74, "volume_Å3_per_atom": 24.86, "magnetic_order": "none", "formation_energy_with_spin_orbit_eV_per_atom": -1.266, "band_gap_with_spin_orbit_eV": 2.93, "least_direct_gap_with_spin_orbit_eV": 2.93, "dimensions_of_bonding": 2, "is_polar": false, "nearest_neighbours_Å": {"Hg–Cl": 2.4, "Mg–Cl": 2.5}, "neighbours": {"Mg": "6 Cl (2 at 2.50, 2 at 2.52 and 2 at 2.56 Å) [MgCl₆ octahedron, angles 82 to 98°]", "Hg": "6 Cl (2 at 2.40 to 2.42 and 4 at 2.85 to 2.99 Å, the nearest two 177° apart)", "Cl1": "2 Hg at 2.42 and 2.88 Å and 1 Mg at 2.56 Å", "Cl2": "3 Hg (1 at 2.40, 1 at 2.85 and 1 at 2.99 Å)", "Cl3": "2 Mg at 2.50 and 2.52 Å (98° apart) and 1 Hg at 2.86 Å"}, "shortest_distances_of_other_pairs_Å": {"Mg–Mg": 3.79, "Hg–Hg": 3.79}, "lowest_mixture_of_other_formulas": [{"formula": "HgCl2", "space_group": "Pnma", "share_of_atoms": 0.667, "formation_energy_eV_per_atom": -0.845, "structure_is_from": "the Materials Project"}, {"formula": "MgCl2", "space_group": "R-3m", "share_of_atoms": 0.333, "formation_energy_eV_per_atom": -2.229, "structure_is_from": "the Materials Project"}], "energy_above_that_mixture_meV_per_atom": 35}, "notes_on_the_results": {"notes": ["DFT reaches this structure both by itself and after a learned potential has taken the relaxation's first steps. No distortion of lower symmetry was looked for, except any that an order of spins or orbitals brings, so the crystal may be unstable against one.", "Through its 6 Cl, Mg shares edges with 2 Mg, and corners with 8 Hg. Through its 6 Cl, Hg shares edges with 4 Hg, and corners with 4 Mg.", "The strongest bonds, judged by their lengths, form layers, and the shortest contact between those is Hg–Cl at 2.99 Å.", "No moments survive from a start with parallel spins.", "The band gap is direct, at Γ."]}, "run_times": {"relaxation_and_ground_state": ["The learned potential PET-MAD, first guess at the structure, which DFT may not use (9 atoms): 13 s on 4 vCPUs (AMD EPYC).", "r²SCAN+rVV10 single point, 3 runs (9 atoms): from 11 s (30 k-points) to 20 s (36 k-points, spin-polarised) on 4 vCPUs (Intel Xeon), summing to 50 s.", "r²SCAN+rVV10 relaxation, 4 runs (9 atoms): from 9 s (30 k-points, 6 steps) to 18 s (36 k-points, 9 steps) on 16 vCPUs (Intel Xeon), summing to 50 s.", "r²SCAN+rVV10 single point with band energies (9 atoms, 48 k-points, bands at 162 k-points): 11 s on 16 vCPUs (Intel Xeon).", "r²SCAN+rVV10 single point with band energies, 2 runs (9 atoms, 48 k-points): 13 s (bands at 15 k-points) and 18 s (bands at 22 k-points) on 4 vCPUs (Intel Xeon).", "r²SCAN+rVV10+SOC single point with band energies (9 atoms, 30 k-points, bands at 13 k-points): 13 s on 16 vCPUs (Intel Xeon).", "Together these used 26 vCPU-minutes."]}}